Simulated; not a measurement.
{"series": "Core levels after adsorption of Ta(NtBu)(NEt2)3 on β-Si₃N₄(0001)", "what_changes": "how the surface is ended", "about": "These values are gathered from the members' own records, and the series may have further members that aren't given here. A pair of members is compared in the methods that have both. The methods disagree on it if two put it in opposite orders, each by more than any stated margin, and it's otherwise too close to tell if one is within that margin. Signs are counted likewise. A percentage is null where the mean size is within the margin. Agreement between methods doesn't show that they're right.", "quantities": [{"quantity": "Ta 4f7/2 binding energy from the clean face's vacuum level, in eV", "methods_and_checks": ["Plane-wave PAW DFT in VASP 6.6.1, as the difference of total energies with and without a core hole, corrected on a surface for the hole's periodic images. Each functional takes the same structure, which r²SCAN+rVV10 in our DFT code relaxed, mostly from a learned potential's proposal. Each element's binding energies are tied to one measured line, so the functionals' agreement on their size shows little, and it's their changes between members that test them. The runs have a frozen core, and on our test molecules r²SCAN's 2p shifts of Al, Si, P and S were on average 6 to 7% larger than all-electron PySCF's, by up to 0.6 eV, and some metals' were off by as large a share or more. A small shift whose initial- and final-state parts nearly cancel can be off by a larger one. A member with unlike atoms of an element gives the sort that its note names. Unless the quantity names an element, that atom can be of another element from one member to the next, as the one that binds comes first. Outside metals each face has its own zero, its vacuum level, so a change of binding energy between faces includes that of their potentials, and spectra wouldn't show it as it stands. Members can differ in their site and coverage, and their own records have the known errors."], "members": [{"member": "bare β-Si₃N₄(0001)", "note": "4f7/2 of Ta in Ta(NtBu)(NEt2)3, bonded to 4 N and H, and to N of the surface; its sort is unchecked against measurements", "r²SCAN": 30.64, "HSE06": 30.55, "PBEsol": 30.2}, {"member": "β-Si₃N₄(0001) with 6.0 NH₂ and 6.0 NH per nm²", "note": "4f7/2 of Ta in Ta(NtBu)(NEt2)3 (which has no bond to the surface), bonded to 4 N; its sort is unchecked against measurements", "r²SCAN": 28.27, "HSE06": 28.15, "PBEsol": 27.85}], "agreement": {"margin": 0.1, "all methods": {"on_each_member's_sign": {"agree": 2, "disagree": 0}, "on_each_pair's_order": {"agree": 1, "disagree": 0}}, "HSE06 against r²SCAN": {"on_each_member's_sign": {"agree": 2, "disagree": 0}, "on_each_pair's_order": {"agree": 1, "disagree": 0}, "mean_difference": -0.105, "mean_absolute_difference_as_percent_of_the_mean_size": 0.4, "mean_absolute_difference_in_changes_between_members_as_percent_of_their_mean_size": 1.3}, "PBEsol against r²SCAN": {"on_each_member's_sign": {"agree": 2, "disagree": 0}, "on_each_pair's_order": {"agree": 1, "disagree": 0}, "mean_difference": -0.43, "mean_absolute_difference_as_percent_of_the_mean_size": 1.5, "mean_absolute_difference_in_changes_between_members_as_percent_of_their_mean_size": 0.8}}}, {"quantity": "shift from free Ta(NtBu)(NEt2)3's Ta bonded to 4 N, in eV", "methods_and_checks": ["Plane-wave PAW DFT in VASP 6.6.1, as the difference of total energies with and without a core hole, corrected on a surface for the hole's periodic images. Each functional takes the same structure, which r²SCAN+rVV10 in our DFT code relaxed, mostly from a learned potential's proposal. Each element's binding energies are tied to one measured line, so the functionals' agreement on their size shows little, and it's their changes between members that test them. The runs have a frozen core, and on our test molecules r²SCAN's 2p shifts of Al, Si, P and S were on average 6 to 7% larger than all-electron PySCF's, by up to 0.6 eV, and some metals' were off by as large a share or more. A small shift whose initial- and final-state parts nearly cancel can be off by a larger one. A member with unlike atoms of an element gives the sort that its note names. Unless the quantity names an element, that atom can be of another element from one member to the next, as the one that binds comes first. Outside metals each face has its own zero, its vacuum level, so a change of binding energy between faces includes that of their potentials, and spectra wouldn't show it as it stands. Members can differ in their site and coverage, and their own records have the known errors."], "members": [{"member": "bare β-Si₃N₄(0001)", "note": "4f7/2 of Ta in Ta(NtBu)(NEt2)3, bonded to 4 N and H, and to N of the surface; counted from free Ta(NtBu)(NEt2)3's Ta bonded to 4 N; its sort is unchecked against measurements", "r²SCAN": 1.8, "HSE06": 1.83, "PBEsol": 1.75}, {"member": "β-Si₃N₄(0001) with 6.0 NH₂ and 6.0 NH per nm²", "note": "4f7/2 of Ta in Ta(NtBu)(NEt2)3 (which has no bond to the surface), bonded to 4 N; counted from free Ta(NtBu)(NEt2)3's Ta bonded to 4 N; its sort is unchecked against measurements", "r²SCAN": -0.57, "HSE06": -0.57, "PBEsol": -0.61}], "agreement": {"margin": 0.1, "all methods": {"on_each_member's_sign": {"agree": 2, "disagree": 0}, "on_each_pair's_order": {"agree": 1, "disagree": 0}}, "HSE06 against r²SCAN": {"on_each_member's_sign": {"agree": 2, "disagree": 0}, "on_each_pair's_order": {"agree": 1, "disagree": 0}, "mean_difference": 0.015, "mean_absolute_difference_as_percent_of_the_mean_size": 1.3, "mean_absolute_difference_in_changes_between_members_as_percent_of_their_mean_size": 1.3}, "PBEsol against r²SCAN": {"on_each_member's_sign": {"agree": 2, "disagree": 0}, "on_each_pair's_order": {"agree": 1, "disagree": 0}, "mean_difference": -0.045, "mean_absolute_difference_as_percent_of_the_mean_size": 3.8, "mean_absolute_difference_in_changes_between_members_as_percent_of_their_mean_size": 0.4}}}, {"quantity": "N 1s binding energy from the clean face's vacuum level, in eV", "methods_and_checks": ["Plane-wave PAW DFT in VASP 6.6.1, as the difference of total energies with and without a core hole, corrected on a surface for the hole's periodic images. Each functional takes the same structure, which r²SCAN+rVV10 in our DFT code relaxed, mostly from a learned potential's proposal. Each element's binding energies are tied to one measured line, so the functionals' agreement on their size shows little, and it's their changes between members that test them. The runs have a frozen core, and on our test molecules r²SCAN's 2p shifts of Al, Si, P and S were on average 6 to 7% larger than all-electron PySCF's, by up to 0.6 eV, and some metals' were off by as large a share or more. A small shift whose initial- and final-state parts nearly cancel can be off by a larger one. A member with unlike atoms of an element gives the sort that its note names. Unless the quantity names an element, that atom can be of another element from one member to the next, as the one that binds comes first. Outside metals each face has its own zero, its vacuum level, so a change of binding energy between faces includes that of their potentials, and spectra wouldn't show it as it stands. Members can differ in their site and coverage, and their own records have the known errors."], "members": [{"member": "bare β-Si₃N₄(0001)", "note": "1s of N in Ta(NtBu)(NEt2)3, bonded to 2 C and Ta, and to Si of the surface; its sort is unchecked against measurements", "r²SCAN": 404.82, "HSE06": 404.93, "PBEsol": 404.96}, {"member": "β-Si₃N₄(0001) with 6.0 NH₂ and 6.0 NH per nm²", "note": "1s of N in Ta(NtBu)(NEt2)3 (which has no bond to the surface), bonded to 2 C and Ta; its sort is unchecked against measurements", "r²SCAN": 402.04, "HSE06": 402.09, "PBEsol": 402.18}], "agreement": {"margin": 0.1, "all methods": {"on_each_member's_sign": {"agree": 2, "disagree": 0}, "on_each_pair's_order": {"agree": 1, "disagree": 0}}, "HSE06 against r²SCAN": {"on_each_member's_sign": {"agree": 2, "disagree": 0}, "on_each_pair's_order": {"agree": 1, "disagree": 0}, "mean_difference": 0.08, "mean_absolute_difference_as_percent_of_the_mean_size": 0.0, "mean_absolute_difference_in_changes_between_members_as_percent_of_their_mean_size": 2.2}, "PBEsol against r²SCAN": {"on_each_member's_sign": {"agree": 2, "disagree": 0}, "on_each_pair's_order": {"agree": 1, "disagree": 0}, "mean_difference": 0.14, "mean_absolute_difference_as_percent_of_the_mean_size": 0.0, "mean_absolute_difference_in_changes_between_members_as_percent_of_their_mean_size": 0.0}}}, {"quantity": "shift from free Ta(NtBu)(NEt2)3's N bonded to 2 C and Ta, in eV", "methods_and_checks": ["Plane-wave PAW DFT in VASP 6.6.1, as the difference of total energies with and without a core hole, corrected on a surface for the hole's periodic images. Each functional takes the same structure, which r²SCAN+rVV10 in our DFT code relaxed, mostly from a learned potential's proposal. Each element's binding energies are tied to one measured line, so the functionals' agreement on their size shows little, and it's their changes between members that test them. The runs have a frozen core, and on our test molecules r²SCAN's 2p shifts of Al, Si, P and S were on average 6 to 7% larger than all-electron PySCF's, by up to 0.6 eV, and some metals' were off by as large a share or more. A small shift whose initial- and final-state parts nearly cancel can be off by a larger one. A member with unlike atoms of an element gives the sort that its note names. Unless the quantity names an element, that atom can be of another element from one member to the next, as the one that binds comes first. Outside metals each face has its own zero, its vacuum level, so a change of binding energy between faces includes that of their potentials, and spectra wouldn't show it as it stands. Members can differ in their site and coverage, and their own records have the known errors."], "members": [{"member": "bare β-Si₃N₄(0001)", "note": "1s of N in Ta(NtBu)(NEt2)3, bonded to 2 C and Ta, and to Si of the surface; counted from free Ta(NtBu)(NEt2)3's N bonded to 2 C and Ta; its sort is unchecked against measurements", "r²SCAN": 2.01, "HSE06": 2.08, "PBEsol": 1.97}, {"member": "β-Si₃N₄(0001) with 6.0 NH₂ and 6.0 NH per nm²", "note": "1s of N in Ta(NtBu)(NEt2)3 (which has no bond to the surface), bonded to 2 C and Ta; counted from free Ta(NtBu)(NEt2)3's N bonded to 2 C and Ta; its sort is unchecked against measurements", "r²SCAN": -0.77, "HSE06": -0.76, "PBEsol": -0.8}], "agreement": {"margin": 0.1, "all methods": {"on_each_member's_sign": {"agree": 2, "disagree": 0}, "on_each_pair's_order": {"agree": 1, "disagree": 0}}, "HSE06 against r²SCAN": {"on_each_member's_sign": {"agree": 2, "disagree": 0}, "on_each_pair's_order": {"agree": 1, "disagree": 0}, "mean_difference": 0.04, "mean_absolute_difference_as_percent_of_the_mean_size": 2.9, "mean_absolute_difference_in_changes_between_members_as_percent_of_their_mean_size": 2.2}, "PBEsol against r²SCAN": {"on_each_member's_sign": {"agree": 2, "disagree": 0}, "on_each_pair's_order": {"agree": 1, "disagree": 0}, "mean_difference": -0.035, "mean_absolute_difference_as_percent_of_the_mean_size": 2.5, "mean_absolute_difference_in_changes_between_members_as_percent_of_their_mean_size": 0.4}}}, {"quantity": "C 1s binding energy from the clean face's vacuum level, in eV", "methods_and_checks": ["Plane-wave PAW DFT in VASP 6.6.1, as the difference of total energies with and without a core hole, corrected on a surface for the hole's periodic images. Each functional takes the same structure, which r²SCAN+rVV10 in our DFT code relaxed, mostly from a learned potential's proposal. Each element's binding energies are tied to one measured line, so the functionals' agreement on their size shows little, and it's their changes between members that test them. The runs have a frozen core, and on our test molecules r²SCAN's 2p shifts of Al, Si, P and S were on average 6 to 7% larger than all-electron PySCF's, by up to 0.6 eV, and some metals' were off by as large a share or more. A small shift whose initial- and final-state parts nearly cancel can be off by a larger one. A member with unlike atoms of an element gives the sort that its note names. Unless the quantity names an element, that atom can be of another element from one member to the next, as the one that binds comes first. Outside metals each face has its own zero, its vacuum level, so a change of binding energy between faces includes that of their potentials, and spectra wouldn't show it as it stands. Members can differ in their site and coverage, and their own records have the known errors."], "members": [{"member": "bare β-Si₃N₄(0001)", "note": "1s of C in Ta(NtBu)(NEt2)3, bonded to 2 H, N and C; its sort is unchecked against measurements", "r²SCAN": 291.67, "HSE06": 291.7, "PBEsol": 291.68}, {"member": "β-Si₃N₄(0001) with 6.0 NH₂ and 6.0 NH per nm²", "note": "1s of C in Ta(NtBu)(NEt2)3 (which has no bond to the surface), bonded to 2 H, N and C; the mean of 1 at 289.43 and 5 at 290.25 in r²SCAN; its sort is unchecked against measurements", "r²SCAN": 290.11, "HSE06": 290.15, "PBEsol": 290.09}], "agreement": {"margin": 0.1, "all methods": {"on_each_member's_sign": {"agree": 2, "disagree": 0}, "on_each_pair's_order": {"agree": 1, "disagree": 0}}, "HSE06 against r²SCAN": {"on_each_member's_sign": {"agree": 2, "disagree": 0}, "on_each_pair's_order": {"agree": 1, "disagree": 0}, "mean_difference": 0.035, "mean_absolute_difference_as_percent_of_the_mean_size": 0.0, "mean_absolute_difference_in_changes_between_members_as_percent_of_their_mean_size": 0.6}, "PBEsol against r²SCAN": {"on_each_member's_sign": {"agree": 2, "disagree": 0}, "on_each_pair's_order": {"agree": 1, "disagree": 0}, "mean_difference": -0.005, "mean_absolute_difference_as_percent_of_the_mean_size": 0.0, "mean_absolute_difference_in_changes_between_members_as_percent_of_their_mean_size": 1.9}}}, {"quantity": "shift from free Ta(NtBu)(NEt2)3's C bonded to 2 H, N and C, in eV", "methods_and_checks": ["Plane-wave PAW DFT in VASP 6.6.1, as the difference of total energies with and without a core hole, corrected on a surface for the hole's periodic images. Each functional takes the same structure, which r²SCAN+rVV10 in our DFT code relaxed, mostly from a learned potential's proposal. Each element's binding energies are tied to one measured line, so the functionals' agreement on their size shows little, and it's their changes between members that test them. The runs have a frozen core, and on our test molecules r²SCAN's 2p shifts of Al, Si, P and S were on average 6 to 7% larger than all-electron PySCF's, by up to 0.6 eV, and some metals' were off by as large a share or more. A small shift whose initial- and final-state parts nearly cancel can be off by a larger one. A member with unlike atoms of an element gives the sort that its note names. Unless the quantity names an element, that atom can be of another element from one member to the next, as the one that binds comes first. Outside metals each face has its own zero, its vacuum level, so a change of binding energy between faces includes that of their potentials, and spectra wouldn't show it as it stands. Members can differ in their site and coverage, and their own records have the known errors."], "members": [{"member": "bare β-Si₃N₄(0001)", "note": "1s of C in Ta(NtBu)(NEt2)3, bonded to 2 H, N and C; counted from free Ta(NtBu)(NEt2)3's C bonded to 2 H, N and C (the mean of 6 such atoms, at 290.82 eV in r²SCAN, which lie from 290.63 to 291.03); its sort is unchecked against measurements", "r²SCAN": 0.85, "HSE06": 0.84, "PBEsol": 0.84}, {"member": "β-Si₃N₄(0001) with 6.0 NH₂ and 6.0 NH per nm²", "note": "1s of C in Ta(NtBu)(NEt2)3 (which has no bond to the surface), bonded to 2 H, N and C; the mean of 1 at -1.39 and 5 at -0.57 in r²SCAN; counted from free Ta(NtBu)(NEt2)3's C bonded to 2 H, N and C (the mean of 6 such atoms, at 290.82 eV in r²SCAN, which lie from 290.63 to 291.03); its sort is unchecked against measurements", "r²SCAN": -0.71, "HSE06": -0.71, "PBEsol": -0.75}], "agreement": {"margin": 0.1, "all methods": {"on_each_member's_sign": {"agree": 2, "disagree": 0}, "on_each_pair's_order": {"agree": 1, "disagree": 0}}, "HSE06 against r²SCAN": {"on_each_member's_sign": {"agree": 2, "disagree": 0}, "on_each_pair's_order": {"agree": 1, "disagree": 0}, "mean_difference": -0.005, "mean_absolute_difference_as_percent_of_the_mean_size": 0.6, "mean_absolute_difference_in_changes_between_members_as_percent_of_their_mean_size": 0.6}, "PBEsol against r²SCAN": {"on_each_member's_sign": {"agree": 2, "disagree": 0}, "on_each_pair's_order": {"agree": 1, "disagree": 0}, "mean_difference": -0.025, "mean_absolute_difference_as_percent_of_the_mean_size": 3.2, "mean_absolute_difference_in_changes_between_members_as_percent_of_their_mean_size": 1.9}}}, {"quantity": "shift from free Ta(NtBu)(NEt2)3's N bonded to C and Ta, in eV", "methods_and_checks": ["Plane-wave PAW DFT in VASP 6.6.1, as the difference of total energies with and without a core hole, corrected on a surface for the hole's periodic images. Each functional takes the same structure, which r²SCAN+rVV10 in our DFT code relaxed, mostly from a learned potential's proposal. Each element's binding energies are tied to one measured line, so the functionals' agreement on their size shows little, and it's their changes between members that test them. The runs have a frozen core, and on our test molecules r²SCAN's 2p shifts of Al, Si, P and S were on average 6 to 7% larger than all-electron PySCF's, by up to 0.6 eV, and some metals' were off by as large a share or more. A small shift whose initial- and final-state parts nearly cancel can be off by a larger one. A member with unlike atoms of an element gives the sort that its note names. Unless the quantity names an element, that atom can be of another element from one member to the next, as the one that binds comes first. Outside metals each face has its own zero, its vacuum level, so a change of binding energy between faces includes that of their potentials, and spectra wouldn't show it as it stands. Members can differ in their site and coverage, and their own records have the known errors."], "members": [{"member": "bare β-Si₃N₄(0001)", "note": "1s of N in Ta(NtBu)(NEt2)3, bonded to C and Ta; counted from free Ta(NtBu)(NEt2)3's N bonded to C and Ta; its sort is unchecked against measurements", "r²SCAN": 1.48, "HSE06": 1.51, "PBEsol": 1.44}, {"member": "β-Si₃N₄(0001) with 6.0 NH₂ and 6.0 NH per nm²", "note": "1s of N in Ta(NtBu)(NEt2)3 (which has no bond to the surface), bonded to C and Ta; counted from free Ta(NtBu)(NEt2)3's N bonded to C and Ta; its sort is unchecked against measurements", "r²SCAN": -0.69, "HSE06": -0.69, "PBEsol": -0.73}], "agreement": {"margin": 0.1, "all methods": {"on_each_member's_sign": {"agree": 2, "disagree": 0}, "on_each_pair's_order": {"agree": 1, "disagree": 0}}, "HSE06 against r²SCAN": {"on_each_member's_sign": {"agree": 2, "disagree": 0}, "on_each_pair's_order": {"agree": 1, "disagree": 0}, "mean_difference": 0.015, "mean_absolute_difference_as_percent_of_the_mean_size": 1.4, "mean_absolute_difference_in_changes_between_members_as_percent_of_their_mean_size": 1.4}, "PBEsol against r²SCAN": {"on_each_member's_sign": {"agree": 2, "disagree": 0}, "on_each_pair's_order": {"agree": 1, "disagree": 0}, "mean_difference": -0.04, "mean_absolute_difference_as_percent_of_the_mean_size": 3.7, "mean_absolute_difference_in_changes_between_members_as_percent_of_their_mean_size": 0.0}}}, {"quantity": "shift from free Ta(NtBu)(NEt2)3's C bonded to N and 3 C, in eV", "methods_and_checks": ["Plane-wave PAW DFT in VASP 6.6.1, as the difference of total energies with and without a core hole, corrected on a surface for the hole's periodic images. Each functional takes the same structure, which r²SCAN+rVV10 in our DFT code relaxed, mostly from a learned potential's proposal. Each element's binding energies are tied to one measured line, so the functionals' agreement on their size shows little, and it's their changes between members that test them. The runs have a frozen core, and on our test molecules r²SCAN's 2p shifts of Al, Si, P and S were on average 6 to 7% larger than all-electron PySCF's, by up to 0.6 eV, and some metals' were off by as large a share or more. A small shift whose initial- and final-state parts nearly cancel can be off by a larger one. A member with unlike atoms of an element gives the sort that its note names. Unless the quantity names an element, that atom can be of another element from one member to the next, as the one that binds comes first. Outside metals each face has its own zero, its vacuum level, so a change of binding energy between faces includes that of their potentials, and spectra wouldn't show it as it stands. Members can differ in their site and coverage, and their own records have the known errors."], "members": [{"member": "bare β-Si₃N₄(0001)", "note": "1s of C in Ta(NtBu)(NEt2)3, bonded to N and 3 C; counted from free Ta(NtBu)(NEt2)3's C bonded to N and 3 C; its sort is unchecked against measurements", "r²SCAN": 1.04, "HSE06": 1.03, "PBEsol": 0.99}, {"member": "β-Si₃N₄(0001) with 6.0 NH₂ and 6.0 NH per nm²", "note": "1s of C in Ta(NtBu)(NEt2)3 (which has no bond to the surface), bonded to N and 3 C; counted from free Ta(NtBu)(NEt2)3's C bonded to N and 3 C; its sort is unchecked against measurements", "r²SCAN": -0.74, "HSE06": -0.74, "PBEsol": -0.77}], "agreement": {"margin": 0.1, "all methods": {"on_each_member's_sign": {"agree": 2, "disagree": 0}, "on_each_pair's_order": {"agree": 1, "disagree": 0}}, "HSE06 against r²SCAN": {"on_each_member's_sign": {"agree": 2, "disagree": 0}, "on_each_pair's_order": {"agree": 1, "disagree": 0}, "mean_difference": -0.005, "mean_absolute_difference_as_percent_of_the_mean_size": 0.6, "mean_absolute_difference_in_changes_between_members_as_percent_of_their_mean_size": 0.6}, "PBEsol against r²SCAN": {"on_each_member's_sign": {"agree": 2, "disagree": 0}, "on_each_pair's_order": {"agree": 1, "disagree": 0}, "mean_difference": -0.04, "mean_absolute_difference_as_percent_of_the_mean_size": 4.5, "mean_absolute_difference_in_changes_between_members_as_percent_of_their_mean_size": 1.1}}}, {"quantity": "shift from free Ta(NtBu)(NEt2)3's C bonded to 3 H and C, in eV", "methods_and_checks": ["Plane-wave PAW DFT in VASP 6.6.1, as the difference of total energies with and without a core hole, corrected on a surface for the hole's periodic images. Each functional takes the same structure, which r²SCAN+rVV10 in our DFT code relaxed, mostly from a learned potential's proposal. Each element's binding energies are tied to one measured line, so the functionals' agreement on their size shows little, and it's their changes between members that test them. The runs have a frozen core, and on our test molecules r²SCAN's 2p shifts of Al, Si, P and S were on average 6 to 7% larger than all-electron PySCF's, by up to 0.6 eV, and some metals' were off by as large a share or more. A small shift whose initial- and final-state parts nearly cancel can be off by a larger one. A member with unlike atoms of an element gives the sort that its note names. Unless the quantity names an element, that atom can be of another element from one member to the next, as the one that binds comes first. Outside metals each face has its own zero, its vacuum level, so a change of binding energy between faces includes that of their potentials, and spectra wouldn't show it as it stands. Members can differ in their site and coverage, and their own records have the known errors."], "members": [{"member": "bare β-Si₃N₄(0001)", "note": "1s of C in Ta(NtBu)(NEt2)3, bonded to 3 H and C; counted from free Ta(NtBu)(NEt2)3's C bonded to 3 H and C (the mean of 6 such atoms, at 290.05 eV in r²SCAN, which lie from 289.90 to 290.23); its sort is unchecked against measurements. Of its like atoms that share a line, only the one with the hole gives the shift. They differ in the gas, so a step to another member can include a change of atom.", "r²SCAN": 0.63, "HSE06": 0.63, "PBEsol": 0.57}, {"member": "β-Si₃N₄(0001) with 6.0 NH₂ and 6.0 NH per nm²", "note": "1s of C in Ta(NtBu)(NEt2)3 (which has no bond to the surface), bonded to 3 H and C; counted from free Ta(NtBu)(NEt2)3's C bonded to 3 H and C (the mean of 6 such atoms, at 290.05 eV in r²SCAN, which lie from 289.90 to 290.23); its sort is unchecked against measurements. Of its like atoms that share a line, only the one with the hole gives the shift. They differ in the gas, so a step to another member can include a change of atom.", "r²SCAN": -0.92, "HSE06": -0.91, "PBEsol": -0.96}], "agreement": {"margin": 0.1, "all methods": {"on_each_member's_sign": {"agree": 2, "disagree": 0}, "on_each_pair's_order": {"agree": 1, "disagree": 0}}, "HSE06 against r²SCAN": {"on_each_member's_sign": {"agree": 2, "disagree": 0}, "on_each_pair's_order": {"agree": 1, "disagree": 0}, "mean_difference": 0.005, "mean_absolute_difference_as_percent_of_the_mean_size": 0.6, "mean_absolute_difference_in_changes_between_members_as_percent_of_their_mean_size": 0.6}, "PBEsol against r²SCAN": {"on_each_member's_sign": {"agree": 2, "disagree": 0}, "on_each_pair's_order": {"agree": 1, "disagree": 0}, "mean_difference": -0.05, "mean_absolute_difference_as_percent_of_the_mean_size": 6.5, "mean_absolute_difference_in_changes_between_members_as_percent_of_their_mean_size": 1.3}}}]}